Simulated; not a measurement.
{"step": "a step that breaks Si98–H239, Si103–H238 and O109–Hf138 and forms Si98–H238 and Si103–H239, which the search gave in place of the O vacancy + H₂ → 2 H on its cations", "site": "a vacancy of O", "place": "0.3 Å into the amorphous HfO₂ from interface 1, the upper (001) face of Si under HfO₂", "stack": "HfO₂ on Si(001)", "model": "The clean cell has 237 atoms and is 10.9 × 10.9 Å in the plane. It repeats 17 Å of Si and 14 Å of amorphous HfO₂, with no vacuum. The cell is a periodic stack of 17 Å of Si(001), at its own r²SCAN lattice in the plane, and 14 Å of amorphous HfO₂, of about 10.0 g/cm³. The channel's two faces have 24 Si–O and 4 Si–H bonds, and 2 Si–Si between their own atoms. The film has just enough oxygen to close every shell. The learned potentials NEP89 and PET-MAD melted the film and cooled it over about 160 ps, with restraints that kept the faces' chosen bonds, the layers and a small dipole, and kept it from crystallising. It was chosen from several such quenches for a clean gap and a weak field in the channel, in r²SCAN. r²SCAN made and undid 24 defects in it, to let it settle, and relaxed its atoms and its period. A real interface has many local structures, and this is only one model.", "method": "Plane-wave PAW DFT in our DFT code, with waves that fade out about a cutoff of 510 eV and end at 561, the one k-point (¼, ¼, ¼) and 0.01 eV of Gaussian smearing. A model of springs sketched routes for this step, with its possible partners and the sides from which they meet. PET-MAD and another learned potential followed those, and proposed 5 routes. The meta-GGA r²SCAN took a single point at each one's top, and relaxed the ends of each, with all atoms free in a fixed lattice. It ran a climbing-image nudged elastic band of five inner images on 1 of them. The screened hybrid HSE06 then relaxed that route's ends and band again. The values in the double range-separated hybrid HISS are single points on HSE06's structures. The values in r²SCAN+rVV10 and the GGA RPBE are single points on r²SCAN's structures. The periodic images of each stage's fitted dipole are removed by this study's own model of layered dielectrics. Every functional's start, top and end were solved with a search for lower electronic states. This is one step at one site of one model, and another mechanism can be lower. The energies have no vibrations, tunnelling or temperature.", "known_errors": "Against 10 measured activation energies of H₂'s reaction with dangling bonds and of the H's loss, with zero-point terms, HSE06 was 0.35 eV off on average (16% of their size). That missed our marks, but beat predicting no change between like cases. The others' mean misses were: HISS 0.36 eV (17%), r²SCAN 0.39 eV (18%). At the Si and Ge of a channel, its barriers counted from H₂ in the gas were on average 0.33 eV too low (21%), and its energies to free an H atom 0.48 eV too high (18%). Some of the measured barriers count from H₂ dissolved in the oxide, which could move that first error by 0.1 eV (6%) either way. Those are all in Si, SiGe, SiC or SiO₂, and no other material's, passivant's or step's energy was checked. In 162 cases drawn at random, a wider search from another seed found a top over 0.1 eV lower in r²SCAN for 11, by up to 1.05 eV (65% of its barrier). In 124 cases, VASP's r²SCAN barrier on the same structures differed by 0.01 eV on average (0.9%). A site alone was relaxed once from the clean stack's structure, with no search for lower forms. ", "notes": ["The path was begun for the named step, so a more direct one between these ends can be much lower.", "In HSE06 and r²SCAN the step between the relaxed ends differs from its name, as Si98–H239 also breaks, Si103–H238 also breaks and H238–H239 is parted at both ends."], "conventions": "The reaction energy is the end's less the start's. Each is this route's own local minimum, with the reactants or the products side by side, and their lowest form can lie well under it. Atoms keep their numbers in the clean stack, but for added ones and the site's own H, which follow those, and z runs across the layers. Each near atom is given in one periodic image, so a bond may cross the cell's edge. An IAO charge is an atom's charge in our DFT code's intrinsic atomic orbitals.", "bonds_in_HSE06": {"broken": ["Si98–H239", "Si103–H238", "O109–Hf138"], "formed": ["Si98–H238", "Si103–H239"]}, "barrier_eV": {"HSE06": 1.16, "HISS": 1.35, "r²SCAN": 1.12, "r²SCAN+rVV10": 1.11, "RPBE": 0.91}, "reverse_barrier_eV": {"HSE06": 0.85, "HISS": 1.05, "r²SCAN": 0.82, "r²SCAN+rVV10": 0.8, "RPBE": 0.6}, "reaction_energy_eV": {"HSE06": 0.32, "HISS": 0.29, "r²SCAN": 0.3, "r²SCAN+rVV10": 0.32, "RPBE": 0.31}, "eV over the neutral site alone and H₂ in the gas": {"start": {"HSE06": 0.23, "HISS": 0.15, "r²SCAN": -0.08, "r²SCAN+rVV10": -0.16, "RPBE": 0.49}, "end": {"HSE06": 0.55, "HISS": 0.44, "r²SCAN": 0.22, "r²SCAN+rVV10": 0.15, "RPBE": 0.8}}, "agreement_of_the_functionals": {"spread_of_the_barrier": "0.44 eV, or 38% of HSE06's barrier", "all_give_the_reaction_energy_one_sign": true}, "paths": {"HSE06": {"distance_along_it_angstrom": [0.0, 0.71, 1.39, 2.07, 2.92, 3.68, 4.5], "uncorrected_energy_eV": [0.0, 0.05, 0.45, 1.16, 0.69, 0.43, 0.32], "lengths_angstrom": {"Si98–H238": [2.7, 2.64, 2.29, 1.71, 1.56, 1.54, 1.53], "Si98–H239": [1.5, 1.55, 1.66, 1.88, 2.12, 2.39], "Si103–H238": [1.52, 1.52, 1.55, 1.96, 2.6, 2.89, 3.12], "Si103–H239": [2.26, 2.23, 2.06, 1.82, 1.59, 1.52, 1.48], "O109–Hf138": [2.69, 2.62, 2.56, 2.64, 3.03, 3.5, 3.88], "Hf138–H238": [2.47, 2.47, 2.46, 2.36, 2.22, 2.28, 2.35], "H238–H239": [1.87, 1.88, 1.97, 1.99, 1.91, 1.84, 1.75]}}, "r²SCAN": {"distance_along_it_angstrom": [0.0, 0.94, 1.91, 2.51, 3.2, 3.75, 4.39], "uncorrected_energy_eV": [0.0, 0.16, 1.12, 0.79, 0.51, 0.38, 0.31], "lengths_angstrom": {"Si98–H238": [2.71, 2.53, 1.73, 1.57, 1.55, 1.54, 1.53], "Si98–H239": [1.51, 1.66, 1.79, 1.97, 2.18, 2.38], "Si103–H238": [1.52, 1.53, 1.97, 2.49, 2.78, 2.96, 3.14], "Si103–H239": [2.25, 2.15, 1.79, 1.64, 1.55, 1.5, 1.48], "O109–Hf138": [2.61, 2.54, 2.6, 2.81, 3.28, 3.59, 3.88], "Hf138–H238": [2.43, 2.41, 2.31, 2.18, 2.2, 2.25, 2.31], "H238–H239": [1.89, 1.91, 1.98, 1.94, 1.87, 1.82, 1.77]}}}, "hydrogen's_vibrations_in_r²SCAN": {"moving_atoms_with_all_others_held": ["H238", "H239"], "harmonic_modes_per_cm": {"start": [502, 633, 766, 1068, 1939, 2088], "top": [397, 707, 800, 1113, 1267, 1608], "end": [499, 597, 731, 905, 1894, 2214], "H₂ in the gas": [4437]}, "note": "The top's unstable mode needs atoms that are held here, so it isn't among these, and the top's zero-point term keeps a mode too many.", "zero_point_energy_to_add_eV": {"barrier": {"H": -0.068, "D": -0.048}, "top_over_H₂_in_the_gas": {"H": 0.09, "D": 0.06}, "reverse_barrier": {"H": -0.059, "D": -0.042}, "reaction_energy": {"H": -0.01, "D": -0.007}}}, "rates": {"about": "Estimates as (kT/h) exp(−barrier/kT), with any zero-point term above, and with no entropy or tunnelling. They are for atoms that already lie as at that end, so the supply of a reactant isn't in them. A barrier under 0.15 eV has none, nor has a path with no top between its ends, or an end that is held or that lies over a dip. The isotope ratio is from the harmonic partition functions of the modes above. An error of 0.1 eV is a factor of 18 at 125 °C, and of 6 at 400 °C.", "forward at 125 °C": {"log10_per_second": {"HSE06": -0.9, "HISS": -3.3, "r²SCAN": -0.4, "r²SCAN+rVV10": -0.3, "RPBE": 2.3}, "spread_in_decades": 5.6, "rate_over_that_with_D_for_every_moving_H": 1.7}, "forward at 400 °C": {"log10_per_second": {"HSE06": 5.0, "HISS": 3.5, "r²SCAN": 5.3, "r²SCAN+rVV10": 5.3, "RPBE": 6.8}, "spread_in_decades": 3.3, "rate_over_that_with_D_for_every_moving_H": 1.3}, "reverse at 125 °C": {"log10_per_second": {"HSE06": 2.9, "HISS": 0.4, "r²SCAN": 3.3, "r²SCAN+rVV10": 3.5, "RPBE": 6.1}, "spread_in_decades": 5.7, "rate_over_that_with_D_for_every_moving_H": 1.6}, "reverse at 400 °C": {"log10_per_second": {"HSE06": 7.2, "HISS": 5.7, "r²SCAN": 7.4, "r²SCAN+rVV10": 7.6, "RPBE": 9.1}, "spread_in_decades": 3.4, "rate_over_that_with_D_for_every_moving_H": 1.3}}, "electrons_in_HSE06": {"gap of Si, eV": 1.13, "start": {"iao_charges": {"H238": -0.2, "H239": -0.16, "Si98": 0.66, "Si103": 0.72, "Hf138": 1.51}}, "top": {"iao_charges": {"H238": -0.26, "H239": -0.19, "Si98": 0.69, "Si103": 0.81}}, "end": {"iao_charges": {"H238": -0.22, "H239": -0.17, "Si98": 0.74, "Si103": 0.68, "Hf138": 1.47}}}, "ends_in_HSE06": {"start": [{"atom": "H238", "bonds_angstrom": {"Si103": 1.516, "Hf138": 2.471}, "bond_angles_degrees": [143.4]}, {"atom": "H239", "bonds_angstrom": {"Si98": 1.494}}, {"atom": "Si98", "bonds_angstrom": {"H239": 1.494, "O109": 1.653, "Si90": 2.327, "Si89": 2.342}, "bond_angles_degrees": [91.6, 93.8, 112.4, 114.9, 116.9, 120.4]}, {"atom": "Si103", "bonds_angstrom": {"H238": 1.516, "O114": 1.65, "Si93": 2.444, "Si92": 2.496}, "bond_angles_degrees": [95.2, 97.3, 109.3, 111.3, 120.2, 123.7]}, {"atom": "Hf138", "bonds_angstrom": {"O200": 2.035, "O144": 2.037, "O177": 2.038, "O226": 2.163, "O214": 2.245, "O189": 2.333, "H238": 2.471, "O109": 2.686}}], "end": [{"atom": "H238", "bonds_angstrom": {"Si98": 1.529, "Hf138": 2.348}, "bond_angles_degrees": [150.7]}, {"atom": "H239", "bonds_angstrom": {"Si103": 1.48}}, {"atom": "Si98", "bonds_angstrom": {"H238": 1.529, "O109": 1.61, "Si90": 2.342, "Si89": 2.39}, "bond_angles_degrees": [98.7, 105.2, 109.4, 110.9, 115.4, 116.2]}, {"atom": "Si103", "bonds_angstrom": {"H239": 1.48, "O114": 1.664, "Si93": 2.373, "Si92": 2.395}, "bond_angles_degrees": [92.6, 96.2, 105.2, 107.1, 122.4, 124.1]}, {"atom": "Hf138", "bonds_angstrom": {"O200": 2.003, "O177": 2.033, "O144": 2.038, "O226": 2.174, "O214": 2.188, "O189": 2.263, "H238": 2.348}}]}, "near_atoms_in_HSE06_angstrom": {"start": {"H239": [-0.26, -0.31, 0.37], "Si98": [-1.3, -1.35, 0.59], "Si103": [1.23, 1.14, 1.28], "H238": [0.3, 0.24, 2.07], "Si92": [-0.11, 2.49, -0.33], "Si93": [2.49, -0.15, -0.37], "Si84": [-1.41, 1.21, -1.91], "Si89": [-2.88, -0.12, -0.63], "Si85": [1.2, -1.88], "Si90": [-0.13, -2.99, -0.57], "O109": [-1.54, -1.67, 2.2], "O114": [1.99, 1.77, 2.6], "Hf138": [0.03, -0.91, 4.24], "O177": [2.05, -1.06, 4.05], "O144": [-1.43, 0.49, 4.49], "O115": [2.97, 3.67, 1.32], "O226": [0.4, -3.02, 3.94], "O214": [0.9, 0.99, 5.06], "Hf141": [-2.9, -2.66, 3.39], "Hf154": [2.07, 3.94, 3.09], "Hf163": [2.92, 0.9, 4.48], "O189": [-1.83, -2.09, 5.01], "Hf166": [2.32, -3.19, 4.77], "O200": [0.11, -1.2, 6.25], "Hf171": [-2.27, -0.27, 6.27], "O207": [-0.9, 1.36, 6.93], "Hf136": [1.08, 0.45, 7.23], "Hf148": [-0.74, -3.23, 6.73]}, "top, those over 0.1 Å from the start": {"H239": [0.0, 0.0, 0.0], "Si98": [-1.05, 0.87], "Si103": [1.13, 1.06], "H238": [0.1, -0.27, 1.97], "Si92": [-0.11, 2.6, -0.44], "Si93": [2.61, -0.16, -0.46], "Si89": [-2.67, -0.03, -0.48], "Si85": [1.29, -1.47, -1.92], "Si90": [0.0, -2.8, -0.44], "O109": [-1.61, -1.75, 2.24], "O114": [1.64, 1.57, 2.42], "Hf138": [-0.05, -0.98, 4.22], "O177": [1.99, -1.14, 4.05], "O115": [3.0, 3.51, 1.32], "Hf154": [1.97, 3.88, 3.0], "Hf163": [2.84, 0.79, 4.43]}, "end, those over 0.1 Å from the start": {"H239": [0.22, 0.28, 1.08], "Si98": [-1.34, -1.5, 0.84], "Si103": [1.31, 1.27, 0.94], "H238": [-0.66, -0.87, 2.06], "Si92": [0.0, 2.69, -0.48], "Si93": [2.68, -0.05, -0.47], "Si84": [-1.29, 1.3, -1.94], "Si89": [-2.63, -0.02, -0.53], "Si85": [1.32, -1.39, -1.91], "Si90": [0.03, -2.82, -0.51], "O109": [-2.3, -2.55, 1.61], "O114": [1.75, 1.66, 2.5], "O115": [2.95, 3.5, 1.25], "O226": [0.31, -3.05, 3.87], "O214": [0.83, 0.92, 5.08], "Hf141": [-3.08, -2.82, 3.41], "Hf154": [1.96, 3.83, 2.98], "Hf163": [2.84, 0.81, 4.44], "Hf166": [2.22, -3.23, 4.75], "Hf171": [-2.38, -0.31, 6.24], "Hf148": [-0.81, -3.29, 6.75]}}, "run_times": ["r²SCAN relaxation in our DFT code (237 atoms): 120 s on 16 vCPUs (AMD EPYC).", "r²SCAN single point with a search for lower states in our DFT code, 4 runs (237 to 238 atoms): 243 to 1,169 s each on 16 vCPUs (AMD EPYC, Intel Xeon).", "sketches of the reaction's routes from a model of springs: 3 s on 2 vCPUs (Intel Xeon).", "searches for saddles and their ends with a learned potential, and not DFT (238 atoms): 28 s on one shared H100.", "r²SCAN single point in our DFT code, 5 runs (238 atoms): 65 to 92 s each on 16 vCPUs (AMD EPYC, Intel Xeon, Intel Xeon 6975P-C).", "r²SCAN relaxation of a reaction's end in our DFT code, 11 runs (236 to 238 atoms): 136 to 486 s each on 16 vCPUs (AMD EPYC, AMD EPYC 9755, Intel Xeon, Intel Xeon 6975P-C).", "search of the reaction's routes with the learned potential PET-MAD (238 atoms): 616 s on 16 vCPUs (Intel Xeon).", "r²SCAN elastic band in our DFT code (238 atoms): 1,482 s on 16 vCPUs (Intel Xeon).", "r²SCAN single point with a search for lower states in our DFT code (236 atoms): 16 s on one H100.", "HSE06 relaxation in our DFT code (237 atoms): 712 s on 16 vCPUs (AMD EPYC).", "HSE06 single point with a search for lower states in our DFT code (237 atoms): 1,194 s on 32 vCPUs (AMD EPYC).", "HSE06 relaxation of a reaction's end in our DFT code, 3 runs (236 to 238 atoms): 20 to 31 s each on one H100.", "HSE06 elastic band in our DFT code (238 atoms): 114 s on one H100.", "HSE06 single point with a search for lower states in our DFT code, 4 runs (236 to 238 atoms): 61 to 63 s each on one H100.", "HISS single point with a search for lower states in our DFT code, 4 runs (236 to 238 atoms): 78 to 80 s each on one H100.", "HISS single point with a search for lower states in our DFT code (237 atoms): 1,365 s on 32 vCPUs (AMD EPYC).", "RPBE single point with a search for lower states in our DFT code, 4 runs (237 to 238 atoms): 177 to 457 s each on 16 vCPUs (AMD EPYC, AMD EPYC 9755, Intel Xeon).", "RPBE single point with a search for lower states in our DFT code (236 atoms): 12 s on one H100.", "r²SCAN+rVV10 single point with a search for lower states in our DFT code, 4 runs (237 to 238 atoms): 219 to 683 s each on 16 vCPUs (AMD EPYC, Intel Xeon).", "r²SCAN+rVV10 single point with a search for lower states in our DFT code (236 atoms): 13 s on one H100.", "r²SCAN displacements of hydrogen in our DFT code, 3 runs (238 atoms): 863 to 1,376 s each on 16 vCPUs (AMD EPYC 9755, Intel Xeon)."]}